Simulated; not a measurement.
{"formula": "LaMgMnSnO6", "space_group": "Pc", "property": "orbital make-up of the electronic states", "method": {"name": "r²SCAN+U (U = 1.7 eV on Mn), with Löwdin's projections of the states", "program": "our DFT code", "known_error": "In our tests on eleven compounds of Cr to Ni, VASP's U, which acts on other orbitals than our DFT code's, gave the d states 1 to 9 points more of the valence edge, in one made the lowest empty state another band's, and moved the d states' centre up by up to 0.4 eV and the anion's p down by up to 0.6 in the five where those were compared, while another choice of orbitals often changes a share by 10 to 60% of itself."}, "notes": ["Our DFT code projects the states on free atoms' orbitals, made orthogonal by Löwdin's method, and our own script averages over energy, so counts and shares are approximate.", "A shell's centre is the mean energy of the middle 80% of its filled states, over all its element's atoms, and its marks are the means around their 10% and 90% points. Its count includes its share of the bonds, so a formally empty shell has one too.", "What a shell has below the lowest energy that is counted, as in the 2s bands of N, O and F, is left out, so its count can be short.", "Energies are from the valence-band top, and states are counted down to −12 eV, or −17 for Sn 5s. A shell may have gaps between its marks, so its centre is a mean and needn't be a level. Weight in a distant band can pull a mark far out, and the centre too.", "The U lowers the filled states of the shell that it acts on and raises the empty ones, so these figures depend on its size.", "The shares of the highest filled and the lowest empty state are means over any states that are degenerate with them. Those within 0.3 eV can differ, since a flatter band nearby can outweigh that state.", "The rest of the states lies in shells that aren't named, such as most elements' outer s, or in no orbital, as between the atoms. Most metals' empty p shells aren't projected on, so their neighbours' counts and shares take in part of that weight.", "The d shell of La is wide enough to take in part of the neighbours' states, so its weight in the filled states can be too high.", "The f shell of La is empty in the free atom, so its count is mixed in from other states, and its weight in the filled states depends much on the projection.", "These states are calculated without spin–orbit coupling, which would split Sn 5p.", "The remaining notes are on the crystal's structure and ground state.", "In our tests on oxides, the gap in r²SCAN with a U missed measured ones by 0.5 eV on average, and was about as often too wide as too narrow.", "r²SCAN+U can choose the wrong magnetic order, or give one to a crystal that really has none."], "caution": "The crystal's structure or ground state is in some doubt; see the notes after the results.", "structure": {"cell": {"a": 5.31, "b": 5.493, "c": 9.609, "beta": 121.31}, "sites": [["Mg", "2a", 0, 0.1896, 0], ["La", "2a", 0.4451, 0.289, 0.4916], ["Mn", "2a", 0.2043, 0.2499, 0.7429], ["Sn", "2a", 0.7152, 0.2496, 0.2429], ["O", "2a", 0.0621, 0.0136, 0.308], ["O", "2a", 0.3404, 0.458, 0.1854], ["O", "2a", 0.4063, 0.0249, 0.6757], ["O", "2a", 0.6342, 0.2848, 1.0127], ["O", "2a", 0.8585, 0.1894, 0.4822], ["O", "2a", 0.9869, 0.4414, 0.8184]], "relaxed_in": "r²SCAN+U (U = 1.7 eV on Mn)", "starting_structure": "a guess, made by putting other elements into a known structure and scaling its cell"}, "values": {"filled_shells": {"La 5d": {"electrons_per_atom": 1.2, "centre_eV": -3.25, "lower_mark_eV": -5.5, "upper_mark_eV": -1.4}, "La 4f": {"electrons_per_atom": 0.2, "centre_eV": -2.27, "lower_mark_eV": -4.7, "upper_mark_eV": -1.1}, "Mn 3d": {"electrons_per_atom": 4.9, "centre_eV": -3.45, "lower_mark_eV": -5.4, "upper_mark_eV": -0.9}, "Sn 5s": {"electrons_per_atom": 0.6, "centre_eV": -7.06, "lower_mark_eV": -7.4, "upper_mark_eV": -4.3}, "Sn 5p": {"electrons_per_atom": 0.9, "centre_eV": -4.44, "lower_mark_eV": -5.6, "upper_mark_eV": -2.3}, "O 2p": {"electrons_per_atom": 5.0, "centre_eV": -2.7, "lower_mark_eV": -5.3, "upper_mark_eV": -1.1}}, "shares_within_0.3_eV_of_the_valence_band_top_percent": {"O 2p": 58, "Mn 3d": 35, "Sn 5p": 1, "La 5d": 1, "Sn 5s": 1, "La 4f": 1, "the rest": 5}, "shares_within_0.3_eV_of_the_conduction_band_bottom_percent": {"Mn 3d": 51, "O 2p": 34, "Sn 5s": 4, "Sn 5p": 2, "La 5d": 1, "La 4f": 1, "the rest": 9}, "shares_of_the_highest_filled_state_percent": {"O 2p": 59, "Mn 3d": 34, "Sn 5s": 1, "the rest": 5}, "shares_of_the_lowest_empty_state_percent": {"Mn 3d": 49, "O 2p": 33, "Sn 5s": 7, "La 5d": 1, "La 4f": 1, "the rest": 9}}, "ground_state": {"method": "r²SCAN+U", "program": "our DFT code", "energy_above_hull_meV_per_atom": 127, "magnetic_order": "antiferromagnetic"}, "notes_on_the_results": {"notes": ["The remaining notes are on the crystal's structure and ground state.", "The electrons with a U may settle in several states, and this is the lowest that a search found in this cell."]}, "run_times": {"this_property": ["Our DFT code, r²SCAN+U single point with density of states (20 atoms, 75 k-points, 770-point k-mesh for the density of states, spin-polarised): 4.1 min on 16 vCPUs (AMD EPYC)."]}}